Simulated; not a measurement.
{"formula": "RbH4Cl", "space_group": "Pmmn", "property": "spin–orbit splittings at the band edges", "method": {"name": "r²SCAN with spin–orbit coupling", "program": "dft", "known_error": "In our tests on 11 semiconductors with no atom heavier than tellurium, r²SCAN's split-off energies were typically 5% under the measured ones (in Carrier and Wei, arXiv:cond-mat/0403409), while its gaps are usually too narrow, and its spin splittings have had only one test against measurement (Sakano et al., arXiv:1205.3005)."}, "notes": ["The bands, and so the gap, were made self-consistent with spin–orbit coupling, with no atom moved.", "The crystal has an inversion, which with time reversal keeps every level twofold, so no band's spins are split.", "Coordinates of k are in the reciprocal axes of the conventional cell.", "The remaining notes are on the crystal's structure and ground state.", "The gap in r²SCAN is typically 20 to 30% too narrow, by our tests."], "structure": {"origin_choice": 2, "cell": {"a": 5.143, "b": 6.503, "c": 6.184}, "sites": [["Rb", "2a", 0.25, 0.25, 0.1765], ["H", "4e", 0.25, 0.0112, 0.6498], ["H", "4e", 0.25, 0.5598, 0.5547], ["Cl", "2b", 0.25, 0.75, 0.1414]], "relaxed_in": "r²SCAN", "starting_structure": "a calculated one from the Alexandria database"}, "values": {"r²SCAN_gap_without_the_coupling_eV": 5.77, "r²SCAN_gap_with_the_coupling_eV": 5.75, "valence_top_at": "zone-boundary point k = (0, 0, 0.5)", "conduction_bottom_at": "Γ", "valence_spin_splitting_meV": 0, "valence_spin_splitting_coefficient_α_eV_Å": 0, "conduction_spin_splitting_meV": 0, "conduction_spin_splitting_coefficient_α_eV_Å": 0}, "ground_state": {"method": "r²SCAN", "program": "dft", "energy_above_hull_meV_per_atom": 31, "magnetic_order": "none"}, "notes_on_the_results": {"notes": ["Without the coupling, the valence edge at the zone-boundary point k = (0, 0, 0.5) has three levels within 213 meV. With it, the second pair of levels there lies 81 meV lower than the first, and the third 254 meV lower. The closest fit to one threefold level has a split-off energy of 117 meV. That doesn't count as a value, since without the coupling another level lies only 106 meV beyond them, and may be among those pairs.", "Without the coupling, the conduction edge isn't a threefold level that lies clear of the other bands, so it gets no split-off energy.", "The remaining notes are on the crystal's structure and ground state.", "The crystal's relaxation began in space group P-1 with 12 atoms in the primitive cell, and ended within 0.03 Å of the higher symmetry of space group Pmmn."]}, "run_times": {"this_property": ["r²SCAN+SOC single point with band energies (12 atoms, 48 k-points, with a search for the band edges over many further k-points): 4 s on 16 vCPUs (AMD EPYC)."]}}